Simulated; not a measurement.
{"series": "A free film of HfO2 with faces that come from the fluorite cube's {110}, 8 layers of cations thick, at its crystal's own lattice, with 3 × (HF taken up) on each face of the cell", "what_changes": "the phase and its face", "about": "These values are gathered from the members' own records, and the series may have further members that aren't given here. A pair of members is compared in the methods that have both. The methods disagree on it if two put it in opposite orders, each by more than any stated margin, and it's otherwise too close to tell if one is within that margin. Signs are counted likewise. A percentage is null where the mean size is within the margin. Agreement between methods doesn't show that they're right.", "quantities": [{"quantity": "the mean surface energy of its two faces, against free HF at 0 K, in J/m²", "methods_and_checks": ["Single points, in VASP unless another code is named, on r²SCAN+rVV10 structures that the learned potential PET-MAD searched, at 0 K with static nuclei. One-shot HSE06 is HSE06's energy and levels on r²SCAN+rVV10's orbitals, without self-consistency. It hasn't been checked against measurements. A search with twice the effort, from another seed, found a lower form, by over 0.02 J/m², in 3 of 34 films with an ending or moved ions that keep their phase. The largest gain was 0.09 J/m², or 8% of their mean surface energy. The records give the forms so found, but a film with no such start may have missed as much."], "members": [{"member": "monoclinic (P2₁/c), (-101)", "r²SCAN+rVV10": -0.964, "r²SCAN": -1.055, "PBEsol": -0.974, "LDA": -1.219, "one-shot HSE06": -0.92}, {"member": "monoclinic (P2₁/c), (011)", "r²SCAN+rVV10": -0.853, "r²SCAN": -0.958, "PBEsol": -0.862, "LDA": -1.053, "one-shot HSE06": -0.858}, {"member": "monoclinic (P2₁/c), (110)", "r²SCAN+rVV10": -0.874, "r²SCAN": -0.973, "PBEsol": -0.901, "LDA": -1.112, "one-shot HSE06": -0.86}, {"member": "polar orthorhombic (Pca2₁), (011)", "note": "Its faces have over 11 μC/cm² of uncancelled charge. The bare film that its change counts from is only metastable, 0.36 J/m² over one that has left the phase, in r²SCAN+rVV10."}, {"member": "polar orthorhombic (Pca2₁), (101)", "note": "A film that we count as having left this phase is 0.33 J/m² lower in r²SCAN+rVV10. Its faces have over 11 μC/cm² of uncancelled charge. Any faces with which it leaves its phase are passed over, so its faces needn't be those that it has at other thicknesses. The bare film that its change counts from is only metastable, 0.27 J/m² over one that has left the phase, in r²SCAN+rVV10."}, {"member": "polar orthorhombic (Pca2₁), (110)", "r²SCAN+rVV10": -0.96, "r²SCAN": -1.069, "PBEsol": -0.984, "LDA": -1.208, "one-shot HSE06": -0.957}, {"member": "tetragonal (P4₂/nmc), (100)", "note": "A film that we count as having left this phase is 0.14 J/m² lower in r²SCAN+rVV10. Any faces with which it leaves its phase are passed over, so its faces needn't be those that it has at other thicknesses. It was cut through a plane of cations, which left at least one face grooved or stepped, with its outer plane only partly filled. Its layers here are equal groups of cations in order of their heights as cut, and one may span two planes. It lies on another cut of the crystal than the one that breaks the fewest bonds, on which it ended higher or left its phase. Like films may lie on either cut, and a difference between them can be mainly due to that.", "r²SCAN+rVV10": -0.867, "r²SCAN": -0.988, "PBEsol": -0.858, "LDA": -1.046, "one-shot HSE06": -0.871}, {"member": "tetragonal (P4₂/nmc), (112)", "note": "A film that we count as having left this phase is 0.31 J/m² lower in r²SCAN+rVV10. Any faces with which it leaves its phase are passed over, so its faces needn't be those that it has at other thicknesses. The bare film that its change counts from is only metastable, 0.30 J/m² over one that has left the phase, in r²SCAN+rVV10.", "r²SCAN+rVV10": -0.942, "r²SCAN": -1.074, "PBEsol": -0.957, "LDA": -1.127, "one-shot HSE06": -0.971}], "agreement": {"margin": 0.02, "all methods": {"on_each_member's_sign": {"agree": 6, "disagree": 0}, "on_each_pair's_order": {"agree": 8, "disagree": 1, "too_close_to_tell": 6}}, "r²SCAN against r²SCAN+rVV10": {"on_each_member's_sign": {"agree": 6, "disagree": 0}, "on_each_pair's_order": {"agree": 9, "disagree": 0, "too_close_to_tell": 6}, "mean_difference": -0.11, "mean_absolute_difference_as_percent_of_the_mean_size": 12.0, "mean_absolute_difference_in_changes_between_members_as_percent_of_their_mean_size": 30.5}, "PBEsol against r²SCAN+rVV10": {"on_each_member's_sign": {"agree": 6, "disagree": 0}, "on_each_pair's_order": {"agree": 10, "disagree": 0, "too_close_to_tell": 5}, "mean_difference": -0.0127, "mean_absolute_difference_as_percent_of_the_mean_size": 1.7, "mean_absolute_difference_in_changes_between_members_as_percent_of_their_mean_size": 25.5}, "LDA against r²SCAN+rVV10": {"on_each_member's_sign": {"agree": 6, "disagree": 0}, "on_each_pair's_order": {"agree": 10, "disagree": 0, "too_close_to_tell": 5}, "mean_difference": -0.218, "mean_absolute_difference_as_percent_of_the_mean_size": 23.9, "mean_absolute_difference_in_changes_between_members_as_percent_of_their_mean_size": 67.3}, "one-shot HSE06 against r²SCAN+rVV10": {"on_each_member's_sign": {"agree": 6, "disagree": 0}, "on_each_pair's_order": {"agree": 9, "disagree": 1, "too_close_to_tell": 5}, "mean_difference": 0.00383, "mean_absolute_difference_as_percent_of_the_mean_size": 1.8, "mean_absolute_difference_in_changes_between_members_as_percent_of_their_mean_size": 47.6}}}, {"quantity": "the film's energy over the compound's usual crystal, against free HF at 0 K, in meV per cation", "methods_and_checks": ["Single points, in VASP unless another code is named, on r²SCAN+rVV10 structures that the learned potential PET-MAD searched, at 0 K with static nuclei. One-shot HSE06 is HSE06's energy and levels on r²SCAN+rVV10's orbitals, without self-consistency. It hasn't been checked against measurements. A search with twice the effort, from another seed, found a lower form, by over 0.02 J/m², in 3 of 34 films with an ending or moved ions that keep their phase. The largest gain was 0.09 J/m², or 8% of their mean surface energy. The records give the forms so found, but a film with no such start may have missed as much."], "members": [{"member": "monoclinic (P2₁/c), (-101)", "r²SCAN+rVV10": -260.8, "r²SCAN": -285.4, "PBEsol": -263.5, "LDA": -330.0, "one-shot HSE06": -249.0}, {"member": "monoclinic (P2₁/c), (011)", "r²SCAN+rVV10": -247.9, "r²SCAN": -278.7, "PBEsol": -250.7, "LDA": -306.3, "one-shot HSE06": -249.4}, {"member": "monoclinic (P2₁/c), (110)", "r²SCAN+rVV10": -258.4, "r²SCAN": -287.6, "PBEsol": -266.1, "LDA": -328.7, "one-shot HSE06": -254.1}, {"member": "polar orthorhombic (Pca2₁), (011)", "note": "Its faces have over 11 μC/cm² of uncancelled charge. The bare film that its change counts from is only metastable, 0.36 J/m² over one that has left the phase, in r²SCAN+rVV10.", "r²SCAN+rVV10": -143.9, "r²SCAN": -162.6, "PBEsol": -142.9, "LDA": -215.5, "one-shot HSE06": -127.7}, {"member": "polar orthorhombic (Pca2₁), (101)", "note": "A film that we count as having left this phase is 0.33 J/m² lower in r²SCAN+rVV10. Its faces have over 11 μC/cm² of uncancelled charge. Any faces with which it leaves its phase are passed over, so its faces needn't be those that it has at other thicknesses. The bare film that its change counts from is only metastable, 0.27 J/m² over one that has left the phase, in r²SCAN+rVV10.", "r²SCAN+rVV10": -132.9, "r²SCAN": -151.6, "PBEsol": -127.1, "LDA": -192.5, "one-shot HSE06": -117.0}, {"member": "polar orthorhombic (Pca2₁), (110)", "r²SCAN+rVV10": -228.5, "r²SCAN": -242.6, "PBEsol": -220.1, "LDA": -295.2, "one-shot HSE06": -200.5}, {"member": "tetragonal (P4₂/nmc), (100)", "note": "A film that we count as having left this phase is 0.14 J/m² lower in r²SCAN+rVV10. Any faces with which it leaves its phase are passed over, so its faces needn't be those that it has at other thicknesses. It was cut through a plane of cations, which left at least one face grooved or stepped, with its outer plane only partly filled. Its layers here are equal groups of cations in order of their heights as cut, and one may span two planes. It lies on another cut of the crystal than the one that breaks the fewest bonds, on which it ended higher or left its phase. Like films may lie on either cut, and a difference between them can be mainly due to that.", "r²SCAN+rVV10": -120.9, "r²SCAN": -135.8, "PBEsol": -111.2, "LDA": -185.6, "one-shot HSE06": -94.6}, {"member": "tetragonal (P4₂/nmc), (112)", "note": "A film that we count as having left this phase is 0.31 J/m² lower in r²SCAN+rVV10. Any faces with which it leaves its phase are passed over, so its faces needn't be those that it has at other thicknesses. The bare film that its change counts from is only metastable, 0.30 J/m² over one that has left the phase, in r²SCAN+rVV10.", "r²SCAN+rVV10": -139.6, "r²SCAN": -157.3, "PBEsol": -136.8, "LDA": -205.1, "one-shot HSE06": -120.1}], "agreement": {"margin": 3.0, "all methods": {"on_each_member's_sign": {"agree": 8, "disagree": 0}, "on_each_pair's_order": {"agree": 26, "disagree": 0, "too_close_to_tell": 2}}, "r²SCAN against r²SCAN+rVV10": {"on_each_member's_sign": {"agree": 8, "disagree": 0}, "on_each_pair's_order": {"agree": 27, "disagree": 0, "too_close_to_tell": 1}, "mean_difference": -21.1, "mean_absolute_difference_as_percent_of_the_mean_size": 11.0, "mean_absolute_difference_in_changes_between_members_as_percent_of_their_mean_size": 10.4}, "PBEsol against r²SCAN+rVV10": {"on_each_member's_sign": {"agree": 8, "disagree": 0}, "on_each_pair's_order": {"agree": 27, "disagree": 0, "too_close_to_tell": 1}, "mean_difference": 1.81, "mean_absolute_difference_as_percent_of_the_mean_size": 2.7, "mean_absolute_difference_in_changes_between_members_as_percent_of_their_mean_size": 10.2}, "LDA against r²SCAN+rVV10": {"on_each_member's_sign": {"agree": 8, "disagree": 0}, "on_each_pair's_order": {"agree": 27, "disagree": 0, "too_close_to_tell": 1}, "mean_difference": -65.8, "mean_absolute_difference_as_percent_of_the_mean_size": 34.3, "mean_absolute_difference_in_changes_between_members_as_percent_of_their_mean_size": 8.0}, "one-shot HSE06 against r²SCAN+rVV10": {"on_each_member's_sign": {"agree": 8, "disagree": 0}, "on_each_pair's_order": {"agree": 26, "disagree": 0, "too_close_to_tell": 2}, "mean_difference": 15.1, "mean_absolute_difference_as_percent_of_the_mean_size": 8.1, "mean_absolute_difference_in_changes_between_members_as_percent_of_their_mean_size": 16.9}}}, {"quantity": "the film's gap, in eV", "methods_and_checks": ["Single points, in VASP unless another code is named, on r²SCAN+rVV10 structures that the learned potential PET-MAD searched, at 0 K with static nuclei. One-shot HSE06 is HSE06's energy and levels on r²SCAN+rVV10's orbitals, without self-consistency. The crystals' ionisation energies in HSE06, one-shot or self-consistent, against 9 from photoemission on oxides and GaN: 7% off on average (our mark is 10%), and 3 are too large in size; the changes between them are 71% off (mark 50%), and 24 of 27 go the right way. This missed our marks. A search with twice the effort, from another seed, found a lower form, by over 0.02 J/m², in 3 of 34 films with an ending or moved ions that keep their phase. The largest gain was 0.09 J/m², or 8% of their mean surface energy. The records give the forms so found, but a film with no such start may have missed as much. With hydrogen on the faces, the levels depend on which of several nearly tied arrangements is lowest. In 33 of our first 94 watered films with several forms, those within 0.1 eV of each other differed by over 0.5 eV in the vacuum's step, and by up to 1.9 eV, or 30% of an ionisation energy. One-shot gaps are wider than self-consistent ones by 10% in TiO2, 32% in CeO2, and within 5% of them in our other compounds that had both."], "members": [{"member": "monoclinic (P2₁/c), (-101)", "r²SCAN+rVV10": 4.66, "one-shot HSE06": 5.87}, {"member": "monoclinic (P2₁/c), (011)", "r²SCAN+rVV10": 4.76, "one-shot HSE06": 5.98}, {"member": "monoclinic (P2₁/c), (110)", "r²SCAN+rVV10": 4.75, "one-shot HSE06": 5.97}, {"member": "polar orthorhombic (Pca2₁), (011)", "note": "Its faces have over 11 μC/cm² of uncancelled charge. The bare film that its change counts from is only metastable, 0.36 J/m² over one that has left the phase, in r²SCAN+rVV10.", "r²SCAN+rVV10": 3.46, "one-shot HSE06": 4.75}, {"member": "polar orthorhombic (Pca2₁), (101)", "note": "A film that we count as having left this phase is 0.33 J/m² lower in r²SCAN+rVV10. Its faces have over 11 μC/cm² of uncancelled charge. Any faces with which it leaves its phase are passed over, so its faces needn't be those that it has at other thicknesses. The bare film that its change counts from is only metastable, 0.27 J/m² over one that has left the phase, in r²SCAN+rVV10.", "r²SCAN+rVV10": 3.91, "one-shot HSE06": 5.22}, {"member": "polar orthorhombic (Pca2₁), (110)", "r²SCAN+rVV10": 5.06, "one-shot HSE06": 6.32}, {"member": "tetragonal (P4₂/nmc), (100)", "note": "A film that we count as having left this phase is 0.14 J/m² lower in r²SCAN+rVV10. Any faces with which it leaves its phase are passed over, so its faces needn't be those that it has at other thicknesses. It was cut through a plane of cations, which left at least one face grooved or stepped, with its outer plane only partly filled. Its layers here are equal groups of cations in order of their heights as cut, and one may span two planes. It lies on another cut of the crystal than the one that breaks the fewest bonds, on which it ended higher or left its phase. Like films may lie on either cut, and a difference between them can be mainly due to that.", "r²SCAN+rVV10": 5.16, "one-shot HSE06": 6.38}, {"member": "tetragonal (P4₂/nmc), (112)", "note": "A film that we count as having left this phase is 0.31 J/m² lower in r²SCAN+rVV10. Any faces with which it leaves its phase are passed over, so its faces needn't be those that it has at other thicknesses. The bare film that its change counts from is only metastable, 0.30 J/m² over one that has left the phase, in r²SCAN+rVV10.", "r²SCAN+rVV10": 5.22, "one-shot HSE06": 6.5}], "agreement": {"margin": 0.05, "one-shot HSE06 against r²SCAN+rVV10": {"on_each_member's_sign": {"agree": 8, "disagree": 0}, "on_each_pair's_order": {"agree": 27, "disagree": 0, "too_close_to_tell": 1}, "mean_difference": 1.25, "mean_absolute_difference_as_percent_of_the_mean_size": 27.1, "mean_absolute_difference_in_changes_between_members_as_percent_of_their_mean_size": 6.4}}}, {"quantity": "the crystal's ionisation energy through the film's faces, as their mean, in eV", "methods_and_checks": ["Single points, in VASP unless another code is named, on r²SCAN+rVV10 structures that the learned potential PET-MAD searched, at 0 K with static nuclei. One-shot HSE06 is HSE06's energy and levels on r²SCAN+rVV10's orbitals, without self-consistency. The crystals' ionisation energies in HSE06, one-shot or self-consistent, against 9 from photoemission on oxides and GaN: 7% off on average (our mark is 10%), and 3 are too large in size; the changes between them are 71% off (mark 50%), and 24 of 27 go the right way. This missed our marks. A search with twice the effort, from another seed, found a lower form, by over 0.02 J/m², in 3 of 34 films with an ending or moved ions that keep their phase. The largest gain was 0.09 J/m², or 8% of their mean surface energy. The records give the forms so found, but a film with no such start may have missed as much. With hydrogen on the faces, the levels depend on which of several nearly tied arrangements is lowest. In 33 of our first 94 watered films with several forms, those within 0.1 eV of each other differed by over 0.5 eV in the vacuum's step, and by up to 1.9 eV, or 30% of an ionisation energy. One-shot gaps are wider than self-consistent ones by 10% in TiO2, 32% in CeO2, and within 5% of them in our other compounds that had both."], "members": [{"member": "monoclinic (P2₁/c), (-101)", "r²SCAN+rVV10": 8.01, "one-shot HSE06": 8.75}, {"member": "monoclinic (P2₁/c), (011)", "r²SCAN+rVV10": 7.83, "one-shot HSE06": 8.56}, {"member": "monoclinic (P2₁/c), (110)", "r²SCAN+rVV10": 8.02, "one-shot HSE06": 8.76}, {"member": "polar orthorhombic (Pca2₁), (011)", "note": "Its faces have over 11 μC/cm² of uncancelled charge. The bare film that its change counts from is only metastable, 0.36 J/m² over one that has left the phase, in r²SCAN+rVV10."}, {"member": "polar orthorhombic (Pca2₁), (101)", "note": "A film that we count as having left this phase is 0.33 J/m² lower in r²SCAN+rVV10. Its faces have over 11 μC/cm² of uncancelled charge. Any faces with which it leaves its phase are passed over, so its faces needn't be those that it has at other thicknesses. The bare film that its change counts from is only metastable, 0.27 J/m² over one that has left the phase, in r²SCAN+rVV10."}, {"member": "polar orthorhombic (Pca2₁), (110)", "r²SCAN+rVV10": 7.9, "one-shot HSE06": 8.65}, {"member": "tetragonal (P4₂/nmc), (100)", "note": "A film that we count as having left this phase is 0.14 J/m² lower in r²SCAN+rVV10. Any faces with which it leaves its phase are passed over, so its faces needn't be those that it has at other thicknesses. It was cut through a plane of cations, which left at least one face grooved or stepped, with its outer plane only partly filled. Its layers here are equal groups of cations in order of their heights as cut, and one may span two planes. It lies on another cut of the crystal than the one that breaks the fewest bonds, on which it ended higher or left its phase. Like films may lie on either cut, and a difference between them can be mainly due to that.", "r²SCAN+rVV10": 7.7, "one-shot HSE06": 8.41}, {"member": "tetragonal (P4₂/nmc), (112)", "note": "A film that we count as having left this phase is 0.31 J/m² lower in r²SCAN+rVV10. Any faces with which it leaves its phase are passed over, so its faces needn't be those that it has at other thicknesses. The bare film that its change counts from is only metastable, 0.30 J/m² over one that has left the phase, in r²SCAN+rVV10.", "r²SCAN+rVV10": 7.92, "one-shot HSE06": 8.64}], "agreement": {"margin": 0.05, "one-shot HSE06 against r²SCAN+rVV10": {"on_each_member's_sign": {"agree": 6, "disagree": 0}, "on_each_pair's_order": {"agree": 13, "disagree": 0, "too_close_to_tell": 2}, "mean_difference": 0.732, "mean_absolute_difference_as_percent_of_the_mean_size": 9.3, "mean_absolute_difference_in_changes_between_members_as_percent_of_their_mean_size": 12.5}}}, {"quantity": "the energy of the change from the bare film, against free HF at 0 K, in eV for each (HF taken up)", "methods_and_checks": ["Single points, in VASP unless another code is named, on r²SCAN+rVV10 structures that the learned potential PET-MAD searched, at 0 K with static nuclei. One-shot HSE06 is HSE06's energy and levels on r²SCAN+rVV10's orbitals, without self-consistency. It hasn't been checked against measurements. A search with twice the effort, from another seed, found a lower form, by over 0.02 J/m², in 3 of 34 films with an ending or moved ions that keep their phase. The largest gain was 0.09 J/m², or 8% of their mean surface energy. The records give the forms so found, but a film with no such start may have missed as much."], "members": [{"member": "monoclinic (P2₁/c), (-101)", "r²SCAN+rVV10": -2.031, "r²SCAN": -1.927, "PBEsol": -1.782, "LDA": -2.117, "one-shot HSE06": -1.727}, {"member": "monoclinic (P2₁/c), (011)", "r²SCAN+rVV10": -2.199, "r²SCAN": -2.102, "PBEsol": -1.936, "LDA": -2.238, "one-shot HSE06": -1.917}, {"member": "monoclinic (P2₁/c), (110)", "r²SCAN+rVV10": -2.186, "r²SCAN": -2.077, "PBEsol": -1.915, "LDA": -2.231, "one-shot HSE06": -1.872}, {"member": "polar orthorhombic (Pca2₁), (011)", "note": "Its faces have over 11 μC/cm² of uncancelled charge. The bare film that its change counts from is only metastable, 0.36 J/m² over one that has left the phase, in r²SCAN+rVV10.", "r²SCAN+rVV10": -2.169, "r²SCAN": -2.057, "PBEsol": -1.896, "LDA": -2.234, "one-shot HSE06": -1.869}, {"member": "polar orthorhombic (Pca2₁), (101)", "note": "A film that we count as having left this phase is 0.33 J/m² lower in r²SCAN+rVV10. Its faces have over 11 μC/cm² of uncancelled charge. Any faces with which it leaves its phase are passed over, so its faces needn't be those that it has at other thicknesses. The bare film that its change counts from is only metastable, 0.27 J/m² over one that has left the phase, in r²SCAN+rVV10.", "r²SCAN+rVV10": -2.268, "r²SCAN": -2.157, "PBEsol": -1.99, "LDA": -2.313, "one-shot HSE06": -1.966}, {"member": "polar orthorhombic (Pca2₁), (110)", "r²SCAN+rVV10": -2.303, "r²SCAN": -2.195, "PBEsol": -2.024, "LDA": -2.339, "one-shot HSE06": -1.996}, {"member": "tetragonal (P4₂/nmc), (112)", "note": "A film that we count as having left this phase is 0.31 J/m² lower in r²SCAN+rVV10. Any faces with which it leaves its phase are passed over, so its faces needn't be those that it has at other thicknesses. The bare film that its change counts from is only metastable, 0.30 J/m² over one that has left the phase, in r²SCAN+rVV10.", "r²SCAN+rVV10": -2.292, "r²SCAN": -2.2, "PBEsol": -2.013, "LDA": -2.299, "one-shot HSE06": -2.016}], "agreement": {"margin": 0.03, "all methods": {"on_each_member's_sign": {"agree": 7, "disagree": 0}, "on_each_pair's_order": {"agree": 15, "disagree": 0, "too_close_to_tell": 6}}, "r²SCAN against r²SCAN+rVV10": {"on_each_member's_sign": {"agree": 7, "disagree": 0}, "on_each_pair's_order": {"agree": 16, "disagree": 0, "too_close_to_tell": 5}, "mean_difference": 0.105, "mean_absolute_difference_as_percent_of_the_mean_size": 4.7, "mean_absolute_difference_in_changes_between_members_as_percent_of_their_mean_size": 8.1}, "PBEsol against r²SCAN+rVV10": {"on_each_member's_sign": {"agree": 7, "disagree": 0}, "on_each_pair's_order": {"agree": 16, "disagree": 0, "too_close_to_tell": 5}, "mean_difference": 0.27, "mean_absolute_difference_as_percent_of_the_mean_size": 12.2, "mean_absolute_difference_in_changes_between_members_as_percent_of_their_mean_size": 11.3}, "LDA against r²SCAN+rVV10": {"on_each_member's_sign": {"agree": 7, "disagree": 0}, "on_each_pair's_order": {"agree": 15, "disagree": 0, "too_close_to_tell": 6}, "mean_difference": -0.0461, "mean_absolute_difference_as_percent_of_the_mean_size": 2.1, "mean_absolute_difference_in_changes_between_members_as_percent_of_their_mean_size": 26.3}, "one-shot HSE06 against r²SCAN+rVV10": {"on_each_member's_sign": {"agree": 7, "disagree": 0}, "on_each_pair's_order": {"agree": 15, "disagree": 0, "too_close_to_tell": 6}, "mean_difference": 0.298, "mean_absolute_difference_as_percent_of_the_mean_size": 13.5, "mean_absolute_difference_in_changes_between_members_as_percent_of_their_mean_size": 14.7}}}, {"quantity": "the mean surface stress, in N/m", "methods_and_checks": ["Single points, in VASP unless another code is named, on r²SCAN+rVV10 structures that the learned potential PET-MAD searched, at 0 K with static nuclei. One-shot HSE06 is HSE06's energy and levels on r²SCAN+rVV10's orbitals, without self-consistency. It hasn't been checked against measurements. A search with twice the effort, from another seed, found a lower form, by over 0.02 J/m², in 3 of 34 films with an ending or moved ions that keep their phase. The largest gain was 0.09 J/m², or 8% of their mean surface energy. The records give the forms so found, but a film with no such start may have missed as much."], "members": [{"member": "monoclinic (P2₁/c), (-101)", "r²SCAN+rVV10": 0.72}, {"member": "monoclinic (P2₁/c), (011)", "r²SCAN+rVV10": -0.15}, {"member": "monoclinic (P2₁/c), (110)", "r²SCAN+rVV10": 0.29}, {"member": "polar orthorhombic (Pca2₁), (011)", "note": "Its faces have over 11 μC/cm² of uncancelled charge. The bare film that its change counts from is only metastable, 0.36 J/m² over one that has left the phase, in r²SCAN+rVV10."}, {"member": "polar orthorhombic (Pca2₁), (101)", "note": "A film that we count as having left this phase is 0.33 J/m² lower in r²SCAN+rVV10. Its faces have over 11 μC/cm² of uncancelled charge. Any faces with which it leaves its phase are passed over, so its faces needn't be those that it has at other thicknesses. The bare film that its change counts from is only metastable, 0.27 J/m² over one that has left the phase, in r²SCAN+rVV10."}, {"member": "polar orthorhombic (Pca2₁), (110)", "r²SCAN+rVV10": -0.35}, {"member": "tetragonal (P4₂/nmc), (100)", "note": "A film that we count as having left this phase is 0.14 J/m² lower in r²SCAN+rVV10. Any faces with which it leaves its phase are passed over, so its faces needn't be those that it has at other thicknesses. It was cut through a plane of cations, which left at least one face grooved or stepped, with its outer plane only partly filled. Its layers here are equal groups of cations in order of their heights as cut, and one may span two planes. It lies on another cut of the crystal than the one that breaks the fewest bonds, on which it ended higher or left its phase. Like films may lie on either cut, and a difference between them can be mainly due to that.", "r²SCAN+rVV10": 0.32}, {"member": "tetragonal (P4₂/nmc), (112)", "note": "A film that we count as having left this phase is 0.31 J/m² lower in r²SCAN+rVV10. Any faces with which it leaves its phase are passed over, so its faces needn't be those that it has at other thicknesses. The bare film that its change counts from is only metastable, 0.30 J/m² over one that has left the phase, in r²SCAN+rVV10.", "r²SCAN+rVV10": -0.18}]}, {"quantity": "the vacuum's level beside the polarisation's negative face, over that beside its positive one, in eV", "methods_and_checks": ["Single points, in VASP unless another code is named, on r²SCAN+rVV10 structures that the learned potential PET-MAD searched, at 0 K with static nuclei. One-shot HSE06 is HSE06's energy and levels on r²SCAN+rVV10's orbitals, without self-consistency. It hasn't been checked against measurements. A search with twice the effort, from another seed, found a lower form, by over 0.02 J/m², in 3 of 34 films with an ending or moved ions that keep their phase. The largest gain was 0.09 J/m², or 8% of their mean surface energy. The records give the forms so found, but a film with no such start may have missed as much. With hydrogen on the faces, the levels depend on which of several nearly tied arrangements is lowest. In 33 of our first 94 watered films with several forms, those within 0.1 eV of each other differed by over 0.5 eV in the vacuum's step, and by up to 1.9 eV, or 30% of an ionisation energy."], "members": [{"member": "polar orthorhombic (Pca2₁), (011)", "note": "Its faces have over 11 μC/cm² of uncancelled charge. The bare film that its change counts from is only metastable, 0.36 J/m² over one that has left the phase, in r²SCAN+rVV10.", "r²SCAN+rVV10": 1.75, "r²SCAN": 1.75, "PBEsol": 1.53, "LDA": 1.49}, {"member": "polar orthorhombic (Pca2₁), (101)", "note": "A film that we count as having left this phase is 0.33 J/m² lower in r²SCAN+rVV10. Its faces have over 11 μC/cm² of uncancelled charge. Any faces with which it leaves its phase are passed over, so its faces needn't be those that it has at other thicknesses. The bare film that its change counts from is only metastable, 0.27 J/m² over one that has left the phase, in r²SCAN+rVV10.", "r²SCAN+rVV10": 2.47, "r²SCAN": 2.47, "PBEsol": 2.31, "LDA": 2.31}], "agreement": {"margin": 0.05, "all methods": {"on_each_member's_sign": {"agree": 2, "disagree": 0}, "on_each_pair's_order": {"agree": 1, "disagree": 0}}, "r²SCAN against r²SCAN+rVV10": {"on_each_member's_sign": {"agree": 2, "disagree": 0}, "on_each_pair's_order": {"agree": 1, "disagree": 0}, "mean_difference": 0.0, "mean_absolute_difference_as_percent_of_the_mean_size": 0.0, "mean_absolute_difference_in_changes_between_members_as_percent_of_their_mean_size": 0.0}, "PBEsol against r²SCAN+rVV10": {"on_each_member's_sign": {"agree": 2, "disagree": 0}, "on_each_pair's_order": {"agree": 1, "disagree": 0}, "mean_difference": -0.19, "mean_absolute_difference_as_percent_of_the_mean_size": 9.0, "mean_absolute_difference_in_changes_between_members_as_percent_of_their_mean_size": 8.3}, "LDA against r²SCAN+rVV10": {"on_each_member's_sign": {"agree": 2, "disagree": 0}, "on_each_pair's_order": {"agree": 1, "disagree": 0}, "mean_difference": -0.21, "mean_absolute_difference_as_percent_of_the_mean_size": 10.0, "mean_absolute_difference_in_changes_between_members_as_percent_of_their_mean_size": 13.9}}}, {"quantity": "the polar shift in the film's middle, as a percentage of the crystal's", "methods_and_checks": ["Single points, in VASP unless another code is named, on r²SCAN+rVV10 structures that the learned potential PET-MAD searched, at 0 K with static nuclei. One-shot HSE06 is HSE06's energy and levels on r²SCAN+rVV10's orbitals, without self-consistency. It hasn't been checked against measurements. A search with twice the effort, from another seed, found a lower form, by over 0.02 J/m², in 3 of 34 films with an ending or moved ions that keep their phase. The largest gain was 0.09 J/m², or 8% of their mean surface energy. The records give the forms so found, but a film with no such start may have missed as much. With hydrogen on the faces, the levels depend on which of several nearly tied arrangements is lowest. In 33 of our first 94 watered films with several forms, those within 0.1 eV of each other differed by over 0.5 eV in the vacuum's step, and by up to 1.9 eV, or 30% of an ionisation energy."], "members": [{"member": "polar orthorhombic (Pca2₁), (011)", "note": "Its faces have over 11 μC/cm² of uncancelled charge. The bare film that its change counts from is only metastable, 0.36 J/m² over one that has left the phase, in r²SCAN+rVV10.", "r²SCAN+rVV10": 66.0}, {"member": "polar orthorhombic (Pca2₁), (101)", "note": "A film that we count as having left this phase is 0.33 J/m² lower in r²SCAN+rVV10. Its faces have over 11 μC/cm² of uncancelled charge. Any faces with which it leaves its phase are passed over, so its faces needn't be those that it has at other thicknesses. The bare film that its change counts from is only metastable, 0.27 J/m² over one that has left the phase, in r²SCAN+rVV10.", "r²SCAN+rVV10": 47.0}, {"member": "polar orthorhombic (Pca2₁), (110)", "r²SCAN+rVV10": 96.0}]}]}